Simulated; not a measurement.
{"formula": "Tl3PS4", "space_group": "Pnma", "property": "relaxed structure and ground state", "method": {"name": "rVV10", "program": "VASP 6.6.1", "in_general": "The crystal is relaxed with density functional theory in VASP, a plane-wave PAW code, using rVV10, a nonlocal van der Waals functional, with spin. DFT starts from a learned potential's guess (PET-MAD or PET-OMat) where that lies near the starting structure, and from the starting structure too where the guess goes far. A few collinear magnetic orders are tried wherever a moment survives, and the relaxation keeps the starting symmetry unless such an order lowers it. All this is at 0 K, for perfectly ordered crystals, without zero-point energy, spin–orbit coupling or a Hubbard U. VASP gives the energies, forces and stresses, and our own optimiser moves the atoms and the cell, with the stress corrected for the finite cutoff.", "caveats": ["Spin–orbit coupling, which is left out, may narrow this gap. In our tests on 202 insulators with thallium, pooled over methods from PBE and r²SCAN to hybrids and G₀W₀, it took 0.15 eV off the gap in the median, and up to 1.0."]}, "values": {"volume_Å3_per_atom": 27.5, "density_g_per_cm3": 5.83, "formation_energy_eV_per_atom": -0.449, "band_gap_eV": 1.82, "least_direct_gap_eV": 1.82, "magnetic_order": "none"}, "structure": {"cell": {"a": 8.88, "b": 10.888, "c": 9.1}, "sites": [["Tl", "4c", 0.1237, 0.25, 0.1064], ["Tl", "8d", 0.0584, 0.5467, 0.3033], ["P", "4c", 0.2238, 0.25, 0.5258], ["S", "4c", 0.0098, 0.25, 0.434], ["S", "4c", 0.199, 0.25, 0.7549], ["S", "8d", 0.1589, 0.5935, 0.9647]], "relaxed_in": "rVV10", "starting_structure": "a measured one from the Crystallography Open Database", "before_relaxation": {"space_group": "Pnma", "cell": {"a": 8.733, "b": 10.849, "c": 8.959}, "sites": [["Tl", "4c", 0.1219, 0.25, 0.1115], ["Tl", "8d", 0.0551, 0.5488, 0.3029], ["P", "4c", 0.224, 0.25, 0.527], ["S", "4c", 0.011, 0.25, 0.438], ["S", "4c", 0.202, 0.25, 0.755], ["S", "8d", 0.16, 0.5964, 0.965]]}}, "measured": ["Measured at an unlisted temperature: a = 8.733 Å, b = 10.849 Å and c = 8.959 Å (Bulletin de la Societe Chimique de France, page 429, 1981; COD 1530880). The relaxed volume is 3.6% larger. In the measured cell, the relaxed fractional coordinates put every atom within 0.05 Å of its measured place."], "notes_on_the_results": {"notes": ["Relaxed Tl₃PS₄: space group Pnma, 32 atoms in the primitive cell, 27.50 Å³ per atom, 5.83 g/cm³", "Neighbours: Tl1 has 5 S at 3.10 to 3.45 Å and 2 Tl at 3.74 Å [2 more S at 3.97 Å]. Tl2 has 7 S at 3.12 to 3.47 Å and 1 Tl at 3.74 Å [1 more S at 4.16 Å]. P has 4 S (2 at 2.07, 1 at 2.08 and 1 at 2.10 Å). S1 has 1 P at 2.08 Å and 6 Tl at 3.15 to 3.47 Å. S2 has 1 P at 2.10 Å and 5 Tl (2 at 3.12, 2 at 3.23 and 1 at 3.27 Å). S3 has 1 P at 2.07 Å and 4 Tl at 3.10 to 3.46 Å. The shortest Tl–P distance is 3.69 Å.", "Formation energy: −0.449 eV per atom, from hcp Tl (space group P6_3/mmc), black P (space group Cmce; measured enthalpies usually start from red P or else from white P, which lies higher) and orthorhombic S₈ (space group Fddd).", "Magnetism: no moments survive from a start with parallel spins.", "Band gap (rVV10): 1.82 eV, direct, at a point near k = (0, 0, 0.17). Spin–orbit coupling, which is left out, may narrow this gap. In our tests on 202 insulators with thallium, pooled over methods from PBE and r²SCAN to hybrids and G₀W₀, it took 0.15 eV off the gap in the median, and up to 1.0. Here k is in the reciprocal axes of the conventional cell."]}, "run_times": {"this_calculation": ["The learned potential PET-MAD, first guess at the structure, which DFT may not use (32 atoms): 10 s on 4 vCPUs (Intel Xeon).", "VASP, rVV10 single point (32 atoms, 8 k-points, spin-polarised, light settings): 3.8 min on 32 vCPUs (AMD EPYC).", "The learned potential PET-OMat, finite-difference Hessian to precondition DFT's relaxation, 2 runs (32 atoms): 10 to 13 s each on 4 vCPUs (Intel Xeon).", "VASP, rVV10 relaxation, 2 runs (32 atoms): 13 min (36 k-points, 3 steps) and 15 min (8 k-points, 6 steps) on 32 vCPUs (AMD EPYC).", "VASP, rVV10 single point with band energies (32 atoms, 3×3×3 k-mesh, bands at 57 k-points): 11 min on 32 vCPUs (AMD EPYC).", "Together these used 23 vCPU-hours."]}}